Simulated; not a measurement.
{"formula": "K4PbCl6", "space_group": "R-3c", "property": "Bader charges", "method": {"name": "r²SCAN+rVV10, with Bader's analysis of the density", "program": "our DFT code", "known_error": "In our tests on over 100 crystals, our DFT code's and VASP's mean charges of an element differed by 0.01 e in the median, and by about 0.3 e at most, in perchlorates, where our DFT code's match a calculation with all the electrons."}, "notes": ["A Bader charge is not an oxidation state: in a salt it's usually smaller, and in an alloy it also counts how the atoms share the space.", "Our own script averages the atoms' charges, and gives any maximum of the density on a bond between two like atoms of a non-metal or metalloid to those atoms.", "The values leave out spin–orbit coupling.", "The remaining notes are on the crystal's structure and ground state.", "Without spin–orbit coupling, the gap in r²SCAN+rVV10 of a halide of Tl or Pb is typically about 10% too narrow.", "With spin–orbit coupling a gap in r²SCAN+rVV10 is usually too narrow, so it needn't be nearer the real one than the gap without."], "values": {"mean_charges_e": {"K": 0.87, "Pb": 1.25, "Cl": -0.79}, "mean_basin_volumes_Å3": {"K": 21.6, "Pb": 22.5, "Cl": 35.3}}, "structure": {"cell": {"a": 12.299, "c": 15.05}, "sites": [["K", "6a", 0, 0, 0.25], ["K", "18e", 0.38, 0, 0.25], ["Pb", "6b", 0, 0, 0], ["Cl", "36f", 0.0328, 0.2018, 0.3892]], "relaxed_in": "r²SCAN+rVV10", "starting_structure": "a calculated one from the Alexandria database"}, "ground_state": {"method": "r²SCAN+rVV10", "program": "our DFT code", "energy_above_hull_meV_per_atom": 32, "magnetic_order": "none"}, "notes_on_the_results": {"notes": ["The basins leave out 2% of the cell, where the density is under 0.001 electrons per bohr³."]}, "run_times": {"this_property": ["Our DFT code, r²SCAN+rVV10 single point with Bader charges (22 atoms, 54 k-points): 14 s on 16 vCPUs (Intel Xeon)."]}}